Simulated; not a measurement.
{"formula": "MgCoGe2O6", "space_group": "P-1", "property": "band gap and magnetic moments under pressure", "method": {"name": "r²SCAN+U (U = 2.3 eV on Co), from cells of slightly less and more volume with the shape and atoms relaxed, at 0 K", "program": "dft", "known_error": "In our tests of r²SCAN on nine mostly stiff crystals without moments, the gap's dE/d ln V was on average 1.0 eV from the measured one and its dE/dP 7 meV per GPa, though a soft crystal's error per GPa can be many times that, and those tests say nothing of a magnet's slopes."}, "notes": ["The remaining notes are on the crystal's structure and ground state.", "In our tests on oxides, the gap in r²SCAN with a U missed measured ones by 0.5 eV on average, and was about as often too wide as too narrow.", "r²SCAN+U can choose the wrong magnetic order, or give one to a crystal that really has none.", "With a U, an order of the d orbitals can distort a crystal far more than it really does."], "caution": "Some of these results are doubtful; see the notes after them.", "structure": {"cell": {"a": 5.169, "b": 6.581, "c": 6.586, "alpha": 85.66, "beta": 82.48, "gamma": 82.18}, "sites": [["Mg", "2i", 0.2503, 0.2321, 0.2694], ["Co", "2i", 0.2491, 0.5905, 0.9065], ["Ge", "2i", 0.2097, 0.104, 0.7937], ["Ge", "2i", 0.2913, 0.7076, 0.3957], ["O", "2i", 0.099, 0.9316, 0.2907], ["O", "2i", 0.117, 0.6417, 0.625], ["O", "2i", 0.1346, 0.2903, 0.9747], ["O", "2i", 0.3652, 0.5251, 0.2115], ["O", "2i", 0.3852, 0.8744, 0.859], ["O", "2i", 0.3999, 0.2084, 0.5694]], "relaxed_in": "r²SCAN+U (U = 2.3 eV on Co)", "starting_structure": "a calculated one from the Materials Project"}, "values": {"gap_slope_with_pressure_meV_per_GPa": -5.1, "gap_slope_with_log_volume_eV": 0.65, "least_direct_gap_slope_with_log_volume_eV": 0.28, "log_moment_slope_with_log_volume": 0.01, "hydrostatic_bulk_modulus_GPa": 129}, "ground_state": {"method": "r²SCAN+U", "program": "dft", "energy_above_hull_meV_per_atom": 8, "band_gap_eV": 2.49, "magnetic_order": "antiferromagnetic"}, "notes_on_the_results": {"notes": ["With 2% less and more volume (steps of 0.02 in ln V), and the shape and atoms relaxed, in the same magnetic order, the pressure changes by +2.73 and −2.41 GPa, which is a bulk modulus of 129 GPa. Each 1% of volume changes a by 0.28%, b by 0.39% and c by 0.39%, and the angles too.", "The r²SCAN+U gap changes by −10 meV when squeezed and by +16 meV when stretched, so dE/d ln V is 0.65 eV and dE/dP is −5.1 meV per GPa. The two sides differ, so that slope is rough.", "The least direct gap changes by −3 meV when squeezed and by +8 meV when stretched, so its dE/d ln V is 0.28 eV and its dE/dP is −2.2 meV per GPa. The two sides differ, so that slope is rough.", "The integral of the spin density's size, which is 0.30 μB per atom, changes by −0.03% when squeezed and by +0.03% when stretched, so d ln m/d ln V is 0.01.", "A slope of under 1 eV in the volume is within the method's error, so even its sign is unsure.", "The remaining notes are on the crystal's structure and ground state.", "The crystal's structure is within 0.1 Å of space group C2/c.", "The crystal's relaxation began in space group C2/c with 20 atoms in the primitive cell, and didn't keep that symmetry."]}, "run_times": {"this_property": ["r²SCAN+U relaxation in a fixed cell, 9 runs (40 atoms, 96 k-points, spin-polarised): from 84 s (2 steps) to 3.0 min (5 steps) on 16 vCPUs (AMD EPYC), summing to 20 min.", "r²SCAN+U single point with band energies, 3 runs (40 atoms, 96 k-points, bands at 41 k-points, spin-polarised): 66 to 76 s each on 16 vCPUs (AMD EPYC), summing to 3.5 min.", "Together these used 6.3 vCPU-hours."]}}